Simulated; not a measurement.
{"material": "Ru₂B₃ on ZnTe(001)", "family": "metallic compounds on III–V and II–VI semiconductors", "design": {"semiconductor": "ZnTe", "face": "(001)", "contact": "Ru2B3"}, "name": "Ru₂B₃ on ZnTe(001)", "semiconductor": "ZnTe", "semiconductor_face": "(001)", "contact": "Ru2B3", "contact_structure": "relaxed from COD 1510952", "contact_space_group": "P6_3/mmc", "spin": "none, so any magnetic order is left out", "terminating_element": null, "segregated_element": null, "method": "Periodic cells of alternating semiconductor and contact, each with two interfaces and its own orientation of the contact, which takes the strain. The learned potential PET-MAD chose each cell's endings and arrangement. Our DFT code then relaxed all but the semiconductor's middle in r²SCAN (PAW, 480 eV). A barrier joins r²SCAN's Fermi level to the bulk's HSE06 band edges through the electrostatic potential in that middle, with spin–orbit coupling in the valence edge. It and the interface energy are means of the cell's two interfaces. The interface energy is against the bulk semiconductor and the strained contact, whose strain energy is the learned potential's, at the chemical potentials given, which are in the middle of any range that is left free, and against the pure element for any added atoms. That with no reservoir has each cell at the potentials that favour it least, of those that the two crystals allow. A relaxation has settled once its forces are under 0.12 eV/Å and the next step promises under 0.03 eV, or once they are under 0.35 eV/Å and two steps have gained under 0.03 eV.", "check_against_measurements": {"summary": "This method failed its comparison with measurements on such contacts. Against 47 published barriers of cleanly laid contacts on III–V crystals, nearly all pure metals and two on an antimony-covered face, it was 0.30 eV off (root mean square), and 0.19 eV too low on average. The difference between two contacts on one crystal was 0.22 eV off, which is worse than the 0.17 eV of predicting none, though the difference between two semiconductors under one metal did beat that. These compounds, the ordered alloys and interface energies are unchecked. So these values are this method's, and aren't known to be a real contact's.", "properties": {}}, "notes": ["with one cell, the barrier is that of the arrangement found, and another search could give a different one", "every interface is clean and at 0 K; the search lets the outer 3 to 4 Å of each crystal mix, which for a reactive metal can take up most or all of the contact, as that may be only 11 Å thick", "the search is short and can miss the lowest arrangement, and the barriers have no image lowering or band bending", "the k-mesh is shifted to leave out the zone's centre, so states at a band's very edge aren't sampled; a negative barrier means that the Fermi level lies in the band, and its size is rough", "VASP supplied the band edges' small steps from the k-mesh to the true extrema, and the spin–orbit shift", "the comparison with measurements above has no II–VI crystal; in a separate one, electron barriers on ZnS, ZnTe and CdTe were nearly 0.4 eV too low"], "caution": "Some of these results are doubtful; see the notes after them.", "electron_barrier_eV": 1.3, "hole_barrier_eV": 0.66, "hse06_band_gap_eV": 1.96, "interface_energy_J_per_m2": 1.34, "interface_energy_with_no_reservoir_J_per_m2": 1.9, "values_are": "means over the cells", "cells_without_a_result": 0, "barrier_standard_error_eV": 0.21, "barrier_standard_error_is": "from the difference between a cell's two interfaces", "chemical_potentials_against_the_elements_eV": {"Zn": -0.57, "Te": -0.57, "Ru": -0.45, "B": -0.3}, "cells": [{"contact_face": "(0001)", "contact_strains_percent": [2.9, -0.9], "area_angstrom2": 112.2, "formula": "B165Ru120Te54Zn48", "electron_barrier_eV": 1.3, "hole_barrier_eV": 0.66, "interface_energy_J_per_m2": 1.34, "rough_electron_barriers_at_the_semiconductors_upper_and_lower_faces_from_the_field_in_its_middle_eV": [1.51, 1.09], "k_mesh": [4, 2, 1], "largest_force_eV_per_angstrom": 0.11, "relaxation_settled": true, "thickest_mixed_layer_angstrom": 0.0, "contact_atoms": 285, "contact_atoms_over_3.6_angstrom_from_the_semiconductors": 245, "structure_from_the_learned_potential": {"lattice_angstrom": [[-8.647, 0.0, 0.0], [-4.324, -12.971, 0.0], [4.32, 5.975, 51.094]], "species": ["B", "B", "B", "B", "B", "B", "B", "B", "B", "B", "B", "B", "B", "B", "B", "B", "B", "B", "B", "B", "B", "B", "B", "B", "B", "B", "B", "B", "B", "B", "Ru", "Ru", "Ru", "Ru", "Ru", "Ru", "Ru", "Ru", "Ru", "Ru", "Ru", "Ru", "Ru", "Ru", "Ru", "Zn", "Zn", "Zn", "Zn", "Te", "Te", "Te", "Te", "Te", "Te", "Zn", "Zn", "Zn", "Te", "Te", "Te", "Te", "Te", "Te", "Zn", "Zn", "Zn", "Zn", "Zn", "Zn", "Te", "Te", "Te", "Te", "Te", "Te", "Zn", "Zn", "Zn", "Zn", "Zn", "Zn", "Te", "Te", "Te", "Te", "Te", "Te", "Zn", "Zn", "Zn", "Zn", "Zn", "Zn", "Te", "Te", "Te", "Te", "Te", "Te", "Zn", "Zn", "Zn", "Zn", "Zn", "Zn", "Te", "Te", "Te", "Te", "Te", "Te", "Zn", "Zn", "Zn", "Zn", "Zn", "Zn", "Te", "Te", "Te", "Te", "Te", "Te", "Zn", "Zn", "Zn", "Zn", "Zn", "Zn", "Te", "Te", "Te", "Te", "Te", "Te", "Zn", "Zn", "Zn", "Te", "Te", "Te", "Te", "Te", "Te", "Zn", "Zn", "Ru", "Ru", "Ru", "Ru", "Ru", "Ru", "Ru", "Ru", "Ru", "Ru", "Ru", "Ru", "Ru", "Ru", "Ru", "B", "B", "B", "B", "B", "B", "B", "B", "B", "B", "B", "B", "B", "B", "B", "B", "B", "B", "B", "B", "B", "B", "B", "B", "B", "B", "B", "B", "B", "B", "Ru", "Ru", "Ru", "Ru", "Ru", "Ru", "Ru", "Ru", "Ru", "Ru", "Ru", "Ru", "Ru", "Ru", "Ru", "B", "B", "B", "B", "B", "B", "B", "B", "B", "B", "B", "B", "B", "B", "B", "Ru", "Ru", "Ru", "Ru", "Ru", "Ru", "Ru", "Ru", "Ru", "Ru", "Ru", "Ru", "Ru", "Ru", "Ru", "B", "B", "B", "B", "B", "B", "B", "B", "B", "B", "B", "B", "B", "B", "B", "B", "B", "B", "B", "B", "B", "B", "B", "B", "B", "B", "B", "B", "B", "B", "Ru", "Ru", "Ru", "Ru", "Ru", "Ru", "Ru", "Ru", "Ru", "Ru", "Ru", "Ru", "Ru", "Ru", "Ru", "B", "B", "B", "B", "B", "B", "B", "B", "B", "B", "B", "B", "B", "B", "B", "Ru", "Ru", "Ru", "Ru", "Ru", "Ru", "Ru", "Ru", "Ru", "Ru", "Ru", "Ru", "Ru", "Ru", "Ru", "B", "B", "B", "B", "B", "B", "B", "B", "B", "B", "B", "B", "B", "B", "B", "B", "B", "B", "B", "B", "B", "B", "B", "B", "B", "B", "B", "B", "B", "B", "Ru", "Ru", "Ru", "Ru", "Ru", "Ru", "Ru", "Ru", "Ru", "Ru", "Ru", "Ru", "Ru", "Ru", "Ru", "B", "B", "B", "B", "B", "B", "B", "B", "B", "B", "B", "B", "B", "B", "B", "Ru", "Ru", "Ru", "Ru", "Ru", "Ru", "Ru", "Ru", "Ru", "Ru", "Ru", "Ru", "Ru", "Ru", "Ru"], "cartesian_positions_angstrom": [[-4.41, -11.189, -17.094], [-7.262, -11.192, -17.086], [-4.375, -5.969, -17.087], [-2.927, -3.414, -17.086], [-8.703, -3.405, -17.083], [-5.824, -3.41, -17.082], [-10.147, -5.984, -17.076], [-5.834, -8.594, -17.07], [-2.939, -8.584, -17.064], [-7.26, -0.798, -17.071], [-1.516, -0.806, -17.076], [-4.377, -0.783, -17.071], [-7.254, -5.981, -17.062], [-10.148, -11.195, -17.048], [-8.709, -8.579, -17.046], [-4.375, -2.514, -16.329], [-4.373, -7.691, -16.296], [-11.595, -10.307, -16.288], [-1.515, -2.531, -16.3], [-7.246, -2.523, -16.29], [-4.399, -12.889, -16.289], [-8.719, -10.286, -16.272], [-5.84, -10.281, -16.274], [-7.254, -7.697, -16.263], [-2.932, -5.104, -16.274], [-8.697, -5.074, -16.266], [-5.818, -5.103, -16.263], [-10.168, -7.709, -16.251], [-7.259, -12.899, -16.258], [-10.147, -12.904, -16.243], [-4.406, -11.185, -15.007], [-7.274, -11.171, -15.002], [-10.102, -6.004, -14.992], [-4.38, -6.013, -14.995], [-5.786, -3.379, -14.99], [-5.787, -8.518, -14.981], [-8.692, -3.323, -14.987], [-7.312, -0.845, -14.983], [-2.97, -3.372, -14.988], [-1.456, -0.845, -14.982], [-4.376, -0.883, -14.975], [-2.996, -8.629, -14.964], [-7.297, -5.99, -14.966], [-8.686, -8.552, -14.929], [-10.155, -11.174, -14.907], [-5.967, -12.061, -12.903], [-2.765, -5.168, -12.888], [-7.154, -4.259, -12.874], [-5.876, -0.036, -12.869], [-11.885, -10.395, -12.829], [-8.416, -10.374, -12.77], [-4.325, -2.489, -12.757], [-8.797, -6.762, -12.742], [-8.722, -1.793, -12.733], [-4.664, -7.321, -12.694], [-2.18, -2.137, -10.97], [-6.607, -6.703, -10.909], [-10.691, -10.644, -10.379], [-2.241, -4.53, -10.109], [-6.422, -12.72, -10.097], [-6.588, -4.268, -10.082], [-6.341, -0.157, -10.04], [-6.526, -8.951, -9.76], [-10.771, -8.277, -9.705], [-4.368, -4.334, -8.507], [-8.705, -4.37, -8.495], [-8.626, -0.007, -8.486], [-8.542, -12.942, -8.433], [-4.354, -8.629, -8.321], [-8.618, -8.625, -8.246], [-8.642, -6.42, -6.828], [-8.662, -2.179, -6.962], [-4.349, -6.426, -6.864], [-4.306, -2.171, -6.948], [-8.65, -10.849, -6.83], [-4.301, -10.855, -6.876], [-6.486, -10.809, -5.35], [-6.486, -6.486, -5.35], [-10.809, -10.809, -5.35], [-2.162, -6.486, -5.35], [-2.162, -2.162, -5.35], [-6.486, -2.162, -5.35], [-6.486, -8.647, -3.822], [-6.486, -4.324, -3.822], [-10.809, -8.647, -3.822], [-2.162, -4.324, -3.822], [-2.162, 0.0, -3.822], [-6.486, 0.0, -3.822], [-4.324, -12.971, -2.293], [-4.324, -8.647, -2.293], [-8.647, -12.971, -2.293], [-8.647, -8.647, -2.293], [-8.647, -4.324, -2.293], [-4.324, -4.324, -2.293], [-4.324, -10.809, -0.764], [-4.324, -6.486, -0.764], [-8.647, -10.809, -0.764], [-8.647, -6.486, -0.764], [-8.647, -2.162, -0.764], [-4.324, -2.162, -0.764], [-6.486, -2.162, 0.764], [-10.809, -10.809, 0.764], [-2.162, -2.162, 0.764], [-6.486, -10.809, 0.764], [-6.486, -6.486, 0.764], [-2.162, -6.486, 0.764], [-6.486, 0.0, 2.293], [-10.809, -8.647, 2.293], [-2.162, 0.0, 2.293], [-6.486, -8.647, 2.293], [-6.486, -4.324, 2.293], [-2.162, -4.324, 2.293], [-4.324, -4.324, 3.822], [-8.647, -12.971, 3.822], [-8.647, -4.324, 3.822], [-4.324, -12.971, 3.822], [-4.324, -8.647, 3.822], [-8.647, -8.647, 3.822], [-4.324, -2.162, 5.35], [-8.647, -10.809, 5.35], [-8.647, -2.162, 5.35], [-4.324, -10.809, 5.35], [-4.324, -6.486, 5.35], [-8.647, -6.486, 5.35], [-10.814, -6.455, 6.915], [-2.155, -2.153, 6.872], [-6.492, -6.524, 6.923], [-6.503, -2.126, 6.892], [-10.819, -10.872, 6.893], [-6.483, -10.802, 6.86], [-6.661, -12.955, 8.34], [-6.279, -0.022, 8.422], [-1.85, -4.3, 8.414], [-6.18, -8.679, 8.42], [-10.991, -8.685, 8.52], [-6.66, -4.299, 8.553], [-8.556, -8.431, 9.095], [-4.218, -4.566, 9.125], [-4.324, -12.828, 9.298], [-4.482, -10.985, 11.331], [-4.386, -6.092, 11.375], [-8.502, -1.858, 11.384], [-8.688, -6.991, 11.4], [-8.81, -11.876, 11.416], [-3.173, -1.914, 11.42], [-11.472, -8.69, 11.422], [-7.059, -4.332, 11.458], [-2.998, -0.03, 13.52], [-1.502, -2.572, 13.526], [-4.361, -12.966, 13.526], [-11.624, -10.396, 13.556], [-8.697, -5.273, 13.57], [-2.996, -5.247, 13.573], [-10.125, -12.945, 13.568], [-10.121, -7.774, 13.578], [-5.79, -5.259, 13.578], [-4.375, -7.751, 13.584], [-5.808, -10.42, 13.583], [-7.311, -7.773, 13.599], [-8.708, -10.419, 13.596], [-7.275, -2.622, 13.591], [-4.382, -2.614, 13.6], [-1.51, -4.32, 14.817], [-5.848, -12.116, 14.837], [-7.258, -9.504, 14.858], [-10.153, -9.499, 14.856], [-4.389, -9.492, 14.85], [-7.255, -4.337, 14.863], [-11.579, -12.103, 14.852], [-5.835, -1.726, 14.866], [-4.397, -4.316, 14.875], [-2.926, -6.918, 14.88], [-8.709, -1.714, 14.869], [-2.954, -1.731, 14.876], [-5.846, -6.94, 14.896], [-8.708, -12.097, 14.884], [-8.708, -6.915, 14.921], [-0.064, -0.008, 15.638], [-11.585, -10.383, 15.652], [-1.501, -2.623, 15.649], [-2.94, -0.018, 15.649], [-8.712, -5.185, 15.663], [-2.93, -5.192, 15.666], [-5.84, -10.384, 15.664], [-5.843, -0.033, 15.664], [-5.834, -5.212, 15.675], [-4.382, -7.809, 15.674], [-10.158, -7.809, 15.677], [-8.707, -10.363, 15.683], [-7.254, -7.821, 15.689], [-7.259, -2.626, 15.679], [-4.411, -2.624, 15.688], [-7.27, -4.339, 17.074], [-1.502, -4.331, 17.06], [-8.709, -6.929, 17.076], [-4.386, -4.342, 17.074], [-2.944, -6.929, 17.071], [-10.154, -9.523, 17.075], [-5.824, -6.936, 17.081], [-4.385, -9.528, 17.061], [-11.596, -12.119, 17.055], [-7.267, -9.526, 17.084], [-5.829, -12.122, 17.05], [-8.713, -1.74, 17.053], [-8.711, -12.121, 17.058], [-2.946, -1.744, 17.056], [-5.832, -1.744, 17.079], [-7.271, -2.606, 18.467], [-1.502, -2.606, 18.459], [-8.71, -5.2, 18.469], [-4.384, -2.608, 18.468], [-2.94, -5.2, 18.469], [-10.15, -7.796, 18.472], [-5.825, -5.203, 18.474], [-4.381, -7.798, 18.471], [-11.592, -10.392, 18.465], [-7.266, -7.797, 18.478], [-5.824, -10.394, 18.465], [-0.062, -0.012, 18.456], [-8.71, -10.392, 18.471], [-2.943, -0.013, 18.458], [-5.828, -0.01, 18.464], [-7.27, -4.338, 19.885], [-1.505, -4.338, 19.88], [-8.711, -6.933, 19.888], [-4.387, -4.338, 19.886], [-2.946, -6.933, 19.886], [-10.153, -9.527, 19.885], [-5.828, -6.933, 19.889], [-4.387, -9.528, 19.881], [-11.595, -12.121, 19.877], [-7.27, -9.528, 19.888], [-5.829, -12.122, 19.875], [-8.712, -1.744, 19.876], [-8.712, -12.121, 19.879], [-2.946, -1.744, 19.878], [-5.83, -1.744, 19.885], [-7.27, -2.616, 21.269], [-1.505, -2.616, 21.267], [-8.711, -5.211, 21.271], [-4.387, -2.616, 21.27], [-2.946, -5.211, 21.271], [-10.152, -7.806, 21.272], [-5.828, -5.211, 21.273], [-4.387, -7.806, 21.272], [-11.593, -10.4, 21.268], [-7.27, -7.806, 21.274], [-5.828, -10.4, 21.268], [-0.064, -0.023, 21.265], [-8.711, -10.4, 21.27], [-2.946, -0.023, 21.265], [-5.829, -0.022, 21.267], [-7.27, -4.328, 22.051], [-1.505, -4.328, 22.048], [-8.711, -6.923, 22.052], [-4.387, -4.328, 22.051], [-2.946, -6.923, 22.051], [-10.152, -9.517, 22.05], [-5.828, -6.923, 22.053], [-4.387, -9.517, 22.048], [-11.594, -12.111, 22.045], [-7.27, -9.517, 22.051], [-5.829, -12.112, 22.044], [-8.711, -1.734, 22.046], [-8.711, -12.111, 22.046], [-2.946, -1.734, 22.046], [-5.829, -1.734, 22.049], [-7.27, -2.605, 23.44], [-1.505, -2.605, 23.439], [-8.711, -5.199, 23.442], [-4.387, -2.605, 23.441], [-2.946, -5.199, 23.441], [-10.152, -7.794, 23.441], [-5.828, -5.199, 23.443], [-4.387, -7.794, 23.441], [-11.594, -10.389, 23.438], [-7.27, -7.794, 23.442], [-5.828, -10.389, 23.439], [-0.064, -0.012, 23.437], [-8.711, -10.389, 23.44], [-2.946, -0.012, 23.437], [-5.829, -0.011, 23.438], [-7.269, -4.331, 24.846], [-1.504, -4.33, 24.845], [-8.71, -6.925, 24.845], [-4.387, -4.331, 24.846], [-2.945, -6.925, 24.845], [-10.151, -9.52, 24.843], [-5.828, -6.925, 24.846], [-4.386, -9.52, 24.843], [-11.592, -12.115, 24.842], [-7.268, -9.52, 24.843], [-5.828, -12.115, 24.841], [-8.71, -1.737, 24.843], [-8.71, -12.115, 24.842], [-2.945, -1.737, 24.843], [-5.828, -1.737, 24.844], [-7.268, -2.602, 26.251], [-1.504, -2.602, 26.25], [-8.71, -5.196, 26.251], [-4.386, -2.602, 26.252], [-2.945, -5.196, 26.251], [-10.151, -7.79, 26.25], [-5.827, -5.196, 26.253], [-4.386, -7.79, 26.25], [-11.592, -10.385, 26.247], [-7.268, -7.79, 26.251], [-5.827, -10.385, 26.248], [-0.062, -0.009, 26.247], [-8.709, -10.386, 26.248], [-2.944, -0.009, 26.248], [-5.827, -0.009, 26.249], [-7.269, -4.322, 27.643], [-1.504, -4.322, 27.64], [-8.71, -6.916, 27.64], [-4.387, -4.322, 27.644], [-2.945, -6.916, 27.639], [-10.15, -9.511, 27.637], [-5.827, -6.916, 27.642], [-4.386, -9.511, 27.636], [-11.592, -12.106, 27.637], [-7.268, -9.511, 27.638], [-5.827, -12.106, 27.637], [-8.71, -1.728, 27.64], [-8.709, -12.106, 27.638], [-2.945, -1.729, 27.642], [-5.827, -1.729, 27.643], [-7.269, -2.611, 28.423], [-1.504, -2.611, 28.421], [-8.71, -5.205, 28.421], [-4.386, -2.611, 28.423], [-2.946, -5.205, 28.421], [-10.151, -7.8, 28.418], [-5.828, -5.205, 28.424], [-4.386, -7.8, 28.419], [-11.592, -10.394, 28.415], [-7.268, -7.8, 28.419], [-5.826, -10.394, 28.416], [-0.062, -0.017, 28.417], [-8.709, -10.395, 28.416], [-2.944, -0.018, 28.418], [-5.826, -0.018, 28.418], [-7.269, -4.335, 29.812], [-1.505, -4.334, 29.806], [-8.71, -6.929, 29.804], [-4.388, -4.334, 29.814], [-2.946, -6.928, 29.805], [-10.15, -9.524, 29.801], [-5.828, -6.929, 29.812], [-4.385, -9.523, 29.801], [-11.591, -12.118, 29.802], [-7.268, -9.524, 29.803], [-5.826, -12.118, 29.804], [-8.71, -1.74, 29.808], [-8.708, -12.119, 29.805], [-2.946, -1.74, 29.811], [-5.827, -1.741, 29.813], [-7.266, -2.604, 31.228], [-1.505, -2.601, 31.223], [-8.71, -5.198, 31.221], [-4.385, -2.603, 31.231], [-2.948, -5.197, 31.222], [-10.15, -7.793, 31.216], [-5.827, -5.198, 31.229], [-4.386, -7.791, 31.22], [-11.588, -10.388, 31.212], [-7.266, -7.792, 31.221], [-5.825, -10.388, 31.215], [-0.06, -0.011, 31.216], [-8.704, -10.389, 31.216], [-2.942, -0.013, 31.222], [-5.821, -0.014, 31.221], [-7.271, -4.336, 32.635], [-1.512, -4.332, 32.615], [-8.716, -6.932, 32.617], [-4.394, -4.333, 32.638], [-2.948, -6.929, 32.617], [-10.15, -9.526, 32.612], [-5.829, -6.924, 32.633], [-4.384, -9.521, 32.612], [-11.588, -12.116, 32.609], [-7.266, -9.522, 32.618], [-5.826, -12.115, 32.617], [-8.711, -1.74, 32.626], [-8.705, -12.119, 32.622], [-2.949, -1.739, 32.636], [-5.828, -1.742, 32.637]]}, "structure_relaxed_in_r2scan": {"lattice_angstrom": [[-8.647, 0.0, 0.0], [-4.324, -12.971, 0.0], [4.31, 5.987, 51.067]], "species": ["B", "B", "B", "B", "B", "B", "B", "B", "B", "B", "B", "B", "B", "B", "B", "B", "B", "B", "B", "B", "B", "B", "B", "B", "B", "B", "B", "B", "B", "B", "Ru", "Ru", "Ru", "Ru", "Ru", "Ru", "Ru", "Ru", "Ru", "Ru", "Ru", "Ru", "Ru", "Ru", "Ru", "Zn", "Zn", "Zn", "Zn", "Te", "Te", "Te", "Te", "Te", "Te", "Zn", "Zn", "Zn", "Te", "Te", "Te", "Te", "Te", "Te", "Zn", "Zn", "Zn", "Zn", "Zn", "Zn", "Te", "Te", "Te", "Te", "Te", "Te", "Zn", "Zn", "Zn", "Zn", "Zn", "Zn", "Te", "Te", "Te", "Te", "Te", "Te", "Zn", "Zn", "Zn", "Zn", "Zn", "Zn", "Te", "Te", "Te", "Te", "Te", "Te", "Zn", "Zn", "Zn", "Zn", "Zn", "Zn", "Te", "Te", "Te", "Te", "Te", "Te", "Zn", "Zn", "Zn", "Zn", "Zn", "Zn", "Te", "Te", "Te", "Te", "Te", "Te", "Zn", "Zn", "Zn", "Zn", "Zn", "Zn", "Te", "Te", "Te", "Te", "Te", "Te", "Zn", "Zn", "Zn", "Te", "Te", "Te", "Te", "Te", "Te", "Zn", "Zn", "Ru", "Ru", "Ru", "Ru", "Ru", "Ru", "Ru", "Ru", "Ru", "Ru", "Ru", "Ru", "Ru", "Ru", "Ru", "B", "B", "B", "B", "B", "B", "B", "B", "B", "B", "B", "B", "B", "B", "B", "B", "B", "B", "B", "B", "B", "B", "B", "B", "B", "B", "B", "B", "B", "B", "Ru", "Ru", "Ru", "Ru", "Ru", "Ru", "Ru", "Ru", "Ru", "Ru", "Ru", "Ru", "Ru", "Ru", "Ru", "B", "B", "B", "B", "B", "B", "B", "B", "B", "B", "B", "B", "B", "B", "B", "Ru", "Ru", "Ru", "Ru", "Ru", "Ru", "Ru", "Ru", "Ru", "Ru", "Ru", "Ru", "Ru", "Ru", "Ru", "B", "B", "B", "B", "B", "B", "B", "B", "B", "B", "B", "B", "B", "B", "B", "B", "B", "B", "B", "B", "B", "B", "B", "B", "B", "B", "B", "B", "B", "B", "Ru", "Ru", "Ru", "Ru", "Ru", "Ru", "Ru", "Ru", "Ru", "Ru", "Ru", "Ru", "Ru", "Ru", "Ru", "B", "B", "B", "B", "B", "B", "B", "B", "B", "B", "B", "B", "B", "B", "B", "Ru", "Ru", "Ru", "Ru", "Ru", "Ru", "Ru", "Ru", "Ru", "Ru", "Ru", "Ru", "Ru", "Ru", "Ru", "B", "B", "B", "B", "B", "B", "B", "B", "B", "B", "B", "B", "B", "B", "B", "B", "B", "B", "B", "B", "B", "B", "B", "B", "B", "B", "B", "B", "B", "B", "Ru", "Ru", "Ru", "Ru", "Ru", "Ru", "Ru", "Ru", "Ru", "Ru", "Ru", "Ru", "Ru", "Ru", "Ru", "B", "B", "B", "B", "B", "B", "B", "B", "B", "B", "B", "B", "B", "B", "B", "Ru", "Ru", "Ru", "Ru", "Ru", "Ru", "Ru", "Ru", "Ru", "Ru", "Ru", "Ru", "Ru", "Ru", "Ru"], "cartesian_positions_angstrom": [[-4.404, -11.208, -17.108], [-7.258, -11.202, -17.08], [-4.359, -5.996, -17.107], [-2.928, -3.43, -17.101], [-8.695, -3.419, -17.099], [-5.81, -3.433, -17.096], [-10.142, -6.004, -17.096], [-5.81, -8.603, -17.08], [-2.926, -8.61, -17.092], [-7.246, -0.816, -17.09], [-1.508, -0.827, -17.098], [-4.369, -0.804, -17.076], [-7.249, -6.0, -17.089], [-10.131, -11.213, -17.04], [-8.697, -8.601, -17.051], [-4.386, -2.524, -16.313], [-4.341, -7.708, -16.305], [-11.583, -10.337, -16.296], [-1.514, -2.548, -16.314], [-7.231, -2.543, -16.296], [-4.394, -12.902, -16.303], [-8.715, -10.282, -16.249], [-5.835, -10.274, -16.277], [-7.232, -7.71, -16.276], [-2.928, -5.115, -16.296], [-8.694, -5.079, -16.283], [-5.811, -5.127, -16.3], [-10.163, -7.724, -16.27], [-7.251, -12.906, -16.275], [-10.135, -12.917, -16.25], [-4.424, -11.211, -15.007], [-7.248, -11.21, -14.968], [-10.09, -6.026, -14.98], [-4.378, -6.013, -14.996], [-5.791, -3.46, -14.979], [-5.752, -8.514, -14.976], [-8.682, -3.323, -14.979], [-7.316, -0.87, -14.98], [-2.967, -3.394, -14.979], [-1.443, -0.873, -14.973], [-4.348, -0.881, -14.958], [-2.961, -8.689, -15.001], [-7.298, -5.996, -14.965], [-8.682, -8.51, -14.913], [-10.159, -11.206, -14.882], [-5.974, -12.13, -12.909], [-2.773, -5.179, -12.924], [-7.084, -4.306, -12.874], [-5.882, -0.021, -12.908], [-11.891, -10.375, -12.879], [-8.464, -10.399, -12.823], [-4.288, -2.513, -12.817], [-8.782, -6.724, -12.794], [-8.707, -1.76, -12.798], [-4.848, -7.184, -12.659], [-2.224, -2.131, -10.906], [-6.516, -6.63, -10.743], [-10.684, -10.621, -10.474], [-2.26, -4.543, -10.131], [-6.401, -12.694, -10.125], [-6.638, -4.176, -10.073], [-6.313, -0.139, -10.082], [-6.554, -8.935, -9.736], [-10.782, -8.273, -9.712], [-4.384, -4.322, -8.515], [-8.74, -4.356, -8.477], [-8.596, 0.006, -8.509], [-8.55, -12.927, -8.445], [-4.355, -8.631, -8.326], [-8.654, -8.624, -8.232], [-8.643, -6.413, -6.823], [-8.668, -2.157, -6.962], [-4.352, -6.421, -6.868], [-4.301, -2.158, -6.956], [-8.653, -10.851, -6.826], [-4.3, -10.856, -6.879], [-6.486, -10.809, -5.35], [-6.486, -6.486, -5.35], [-10.809, -10.809, -5.35], [-2.162, -6.486, -5.35], [-2.162, -2.162, -5.35], [-6.486, -2.162, -5.35], [-6.486, -8.647, -3.822], [-6.486, -4.324, -3.822], [-10.809, -8.647, -3.822], [-2.162, -4.324, -3.822], [-2.162, 0.0, -3.822], [-6.486, 0.0, -3.822], [-4.324, -12.971, -2.293], [-4.324, -8.647, -2.293], [-8.647, -12.971, -2.293], [-8.647, -8.647, -2.293], [-8.647, -4.324, -2.293], [-4.324, -4.324, -2.293], [-4.324, -10.809, -0.764], [-4.324, -6.486, -0.764], [-8.647, -10.809, -0.764], [-8.647, -6.486, -0.764], [-8.647, -2.162, -0.764], [-4.324, -2.162, -0.764], [-6.486, -2.162, 0.764], [-10.809, -10.809, 0.764], [-2.162, -2.162, 0.764], [-6.486, -10.809, 0.764], [-6.486, -6.486, 0.764], [-2.162, -6.486, 0.764], [-6.486, 0.0, 2.293], [-10.809, -8.647, 2.293], [-2.162, 0.0, 2.293], [-6.486, -8.647, 2.293], [-6.486, -4.324, 2.293], [-2.162, -4.324, 2.293], [-4.324, -4.324, 3.822], [-8.647, -12.971, 3.822], [-8.647, -4.324, 3.822], [-4.324, -12.971, 3.822], [-4.324, -8.647, 3.822], [-8.647, -8.647, 3.822], [-4.324, -2.162, 5.35], [-8.647, -10.809, 5.35], [-8.647, -2.162, 5.35], [-4.324, -10.809, 5.35], [-4.324, -6.486, 5.35], [-8.647, -6.486, 5.35], [-10.816, -6.43, 6.916], [-2.155, -2.148, 6.882], [-6.494, -6.56, 6.922], [-6.509, -2.112, 6.886], [-10.819, -10.893, 6.892], [-6.482, -10.811, 6.867], [-6.689, -12.954, 8.355], [-6.255, -0.027, 8.424], [-1.86, -4.295, 8.438], [-6.188, -8.69, 8.441], [-11.014, -8.692, 8.568], [-6.692, -4.309, 8.58], [-8.567, -8.406, 9.102], [-4.242, -4.591, 9.1], [-4.322, -12.854, 9.2], [-4.479, -11.053, 11.38], [-4.366, -6.079, 11.417], [-8.456, -1.84, 11.427], [-8.68, -6.981, 11.43], [-8.801, -11.839, 11.439], [-3.186, -1.974, 11.453], [-11.345, -8.757, 11.421], [-7.011, -4.34, 11.454], [-3.011, -0.006, 13.516], [-1.508, -2.608, 13.493], [-4.353, -12.906, 13.512], [-11.645, -10.381, 13.556], [-8.699, -5.268, 13.565], [-2.985, -5.246, 13.589], [-10.116, -12.956, 13.574], [-10.108, -7.808, 13.573], [-5.764, -5.262, 13.576], [-4.378, -7.732, 13.582], [-5.806, -10.399, 13.583], [-7.308, -7.778, 13.604], [-8.716, -10.406, 13.607], [-7.266, -2.632, 13.58], [-4.388, -2.615, 13.612], [-1.505, -4.323, 14.846], [-5.846, -12.101, 14.844], [-7.272, -9.502, 14.896], [-10.151, -9.504, 14.894], [-4.396, -9.479, 14.877], [-7.252, -4.328, 14.883], [-11.571, -12.096, 14.874], [-5.833, -1.72, 14.889], [-4.384, -4.308, 14.906], [-2.92, -6.914, 14.894], [-8.721, -1.701, 14.855], [-2.943, -1.726, 14.873], [-5.849, -6.932, 14.912], [-8.724, -12.086, 14.9], [-8.695, -6.909, 14.926], [-0.067, -0.016, 15.643], [-11.59, -10.382, 15.677], [-1.493, -2.626, 15.638], [-2.943, -0.023, 15.65], [-8.706, -5.187, 15.676], [-2.926, -5.199, 15.692], [-5.842, -10.385, 15.684], [-5.838, -0.039, 15.679], [-5.83, -5.213, 15.702], [-4.38, -7.806, 15.693], [-10.152, -7.815, 15.699], [-8.708, -10.368, 15.706], [-7.254, -7.822, 15.709], [-7.264, -2.627, 15.687], [-4.409, -2.624, 15.708], [-7.268, -4.327, 17.079], [-1.496, -4.317, 17.066], [-8.707, -6.917, 17.077], [-4.382, -4.332, 17.084], [-2.94, -6.92, 17.074], [-10.155, -9.513, 17.087], [-5.823, -6.924, 17.085], [-4.387, -9.521, 17.068], [-11.6, -12.112, 17.058], [-7.27, -9.517, 17.097], [-5.832, -12.117, 17.047], [-8.72, -1.733, 17.052], [-8.713, -12.118, 17.062], [-2.936, -1.733, 17.055], [-5.835, -1.733, 17.087], [-7.273, -2.613, 18.475], [-1.5, -2.613, 18.47], [-8.709, -5.205, 18.48], [-4.382, -2.612, 18.473], [-2.933, -5.205, 18.479], [-10.147, -7.803, 18.483], [-5.823, -5.208, 18.488], [-4.38, -7.807, 18.48], [-11.592, -10.402, 18.479], [-7.266, -7.804, 18.487], [-5.827, -10.404, 18.478], [-0.063, -0.024, 18.464], [-8.71, -10.402, 18.482], [-2.945, -0.023, 18.468], [-5.831, -0.019, 18.473], [-7.268, -4.326, 19.877], [-1.502, -4.324, 19.873], [-8.71, -6.921, 19.879], [-4.384, -4.325, 19.879], [-2.942, -6.921, 19.876], [-10.152, -9.518, 19.88], [-5.825, -6.922, 19.88], [-4.386, -9.518, 19.874], [-11.595, -12.112, 19.869], [-7.269, -9.518, 19.883], [-5.829, -12.114, 19.865], [-8.711, -1.732, 19.868], [-8.712, -12.112, 19.871], [-2.945, -1.732, 19.869], [-5.828, -1.732, 19.878], [-7.268, -2.613, 21.258], [-1.503, -2.613, 21.257], [-8.708, -5.207, 21.261], [-4.386, -2.613, 21.259], [-2.943, -5.207, 21.26], [-10.15, -7.803, 21.261], [-5.825, -5.208, 21.261], [-4.384, -7.804, 21.26], [-11.592, -10.398, 21.259], [-7.267, -7.804, 21.262], [-5.827, -10.399, 21.258], [-0.063, -0.02, 21.255], [-8.71, -10.398, 21.261], [-2.945, -0.02, 21.255], [-5.828, -0.021, 21.257], [-7.269, -4.32, 22.049], [-1.503, -4.319, 22.047], [-8.709, -6.913, 22.05], [-4.385, -4.319, 22.05], [-2.944, -6.914, 22.048], [-10.152, -9.509, 22.05], [-5.827, -6.914, 22.05], [-4.387, -9.509, 22.047], [-11.594, -12.103, 22.044], [-7.269, -9.509, 22.052], [-5.828, -12.104, 22.041], [-8.71, -1.725, 22.044], [-8.711, -12.103, 22.045], [-2.945, -1.725, 22.044], [-5.828, -1.726, 22.049], [-7.269, -2.605, 23.435], [-1.503, -2.606, 23.434], [-8.709, -5.199, 23.437], [-4.385, -2.604, 23.436], [-2.944, -5.2, 23.436], [-10.15, -7.794, 23.436], [-5.826, -5.2, 23.437], [-4.385, -7.794, 23.436], [-11.593, -10.389, 23.435], [-7.268, -7.794, 23.438], [-5.827, -10.39, 23.435], [-0.062, -0.011, 23.432], [-8.709, -10.389, 23.437], [-2.944, -0.011, 23.432], [-5.827, -0.012, 23.434], [-7.269, -4.32, 24.836], [-1.505, -4.32, 24.836], [-8.711, -6.913, 24.838], [-4.388, -4.319, 24.836], [-2.946, -6.914, 24.837], [-10.152, -9.51, 24.834], [-5.828, -6.914, 24.838], [-4.388, -9.508, 24.835], [-11.593, -12.104, 24.834], [-7.269, -9.509, 24.836], [-5.829, -12.104, 24.833], [-8.712, -1.726, 24.834], [-8.711, -12.104, 24.834], [-2.946, -1.726, 24.834], [-5.829, -1.727, 24.835], [-7.268, -2.607, 26.236], [-1.504, -2.606, 26.236], [-8.71, -5.199, 26.237], [-4.386, -2.605, 26.237], [-2.945, -5.199, 26.237], [-10.15, -7.795, 26.236], [-5.826, -5.2, 26.238], [-4.385, -7.793, 26.236], [-11.592, -10.389, 26.234], [-7.268, -7.794, 26.237], [-5.826, -10.39, 26.235], [-0.062, -0.012, 26.233], [-8.709, -10.389, 26.236], [-2.945, -0.013, 26.234], [-5.826, -0.014, 26.235], [-7.27, -4.321, 27.625], [-1.505, -4.32, 27.623], [-8.71, -6.914, 27.623], [-4.387, -4.32, 27.627], [-2.945, -6.914, 27.622], [-10.151, -9.509, 27.621], [-5.828, -6.914, 27.626], [-4.386, -9.508, 27.621], [-11.592, -12.104, 27.619], [-7.268, -9.509, 27.623], [-5.827, -12.104, 27.62], [-8.71, -1.727, 27.622], [-8.71, -12.104, 27.622], [-2.946, -1.727, 27.626], [-5.828, -1.728, 27.626], [-7.269, -2.617, 28.413], [-1.504, -2.616, 28.412], [-8.711, -5.209, 28.413], [-4.386, -2.616, 28.414], [-2.945, -5.208, 28.413], [-10.15, -7.803, 28.412], [-5.828, -5.209, 28.414], [-4.385, -7.802, 28.412], [-11.591, -10.398, 28.41], [-7.268, -7.802, 28.414], [-5.826, -10.398, 28.41], [-0.061, -0.022, 28.409], [-8.708, -10.399, 28.412], [-2.944, -0.022, 28.411], [-5.826, -0.023, 28.412], [-7.271, -4.331, 29.799], [-1.506, -4.328, 29.796], [-8.71, -6.922, 29.795], [-4.387, -4.329, 29.802], [-2.946, -6.921, 29.795], [-10.15, -9.518, 29.792], [-5.828, -6.92, 29.8], [-4.386, -9.516, 29.792], [-11.59, -12.114, 29.789], [-7.267, -9.516, 29.796], [-5.827, -12.112, 29.79], [-8.71, -1.737, 29.793], [-8.708, -12.114, 29.795], [-2.946, -1.737, 29.8], [-5.828, -1.738, 29.799], [-7.269, -2.622, 31.194], [-1.504, -2.615, 31.192], [-8.713, -5.209, 31.199], [-4.383, -2.622, 31.197], [-2.952, -5.206, 31.199], [-10.155, -7.804, 31.188], [-5.824, -5.209, 31.2], [-4.385, -7.801, 31.193], [-11.592, -10.398, 31.185], [-7.263, -7.802, 31.194], [-5.821, -10.398, 31.188], [-0.059, -0.025, 31.184], [-8.705, -10.402, 31.191], [-2.939, -0.027, 31.193], [-5.823, -0.029, 31.191], [-7.266, -4.34, 32.606], [-1.516, -4.324, 32.592], [-8.714, -6.93, 32.592], [-4.397, -4.329, 32.618], [-2.95, -6.918, 32.594], [-10.154, -9.522, 32.586], [-5.824, -6.918, 32.61], [-4.385, -9.513, 32.592], [-11.59, -12.111, 32.579], [-7.264, -9.519, 32.597], [-5.822, -12.111, 32.584], [-8.709, -1.736, 32.591], [-8.706, -12.116, 32.597], [-2.948, -1.74, 32.61], [-5.823, -1.744, 32.606]]}}], "notes_on_the_results": {"notes": ["in cell 1 the two interfaces together are rich in the semiconductor's anions, as the search could choose among a face's endings and add atoms; a real contact with fewer to draw on could have another barrier", "the search could add or remove atoms at the chemical potentials given, as if from a reservoir, and the interface energy includes what that gained; had the two crystals been their only source, with pure elements left over, the same cells would give 1.90 J/m², or less if those elements reacted in turn", "the calculated gap is 0.2 to 0.4 eV narrower than the measured one"]}, "run_times": ["structure search with the learned potential PET-MAD, 3 runs (314 to 387 atoms): 1,403 to 1,666 s each on 16 vCPUs (Intel Xeon).", "r²SCAN relaxation in our DFT code (387 atoms): 1,338 s on 60 vCPUs (AMD EPYC).", "r²SCAN single point in our DFT code (387 atoms): 2,226 s on 60 vCPUs (AMD EPYC)."]}